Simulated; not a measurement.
{"formula": "CaC2", "space_group": "I4/mmm", "property": "relaxed structure and ground state", "method": {"name": "rVV10", "program": "VASP 6.6.1", "in_general": "The crystal is relaxed with density functional theory in VASP, a plane-wave PAW code, using rVV10, a nonlocal van der Waals functional, with spin. DFT starts from a learned potential's guess (PET-MAD or PET-OMat) where that lies near the starting structure, and from the starting structure too where the guess goes far. A few collinear magnetic orders are tried wherever a moment survives, and the relaxation keeps the starting symmetry unless such an order lowers it. All this is at 0 K, for perfectly ordered crystals, without zero-point energy, spin–orbit coupling or a Hubbard U. VASP gives the energies, forces and stresses, and our own optimiser moves the atoms and the cell, with the stress corrected for the finite cutoff."}, "structure": {"cell": {"a": 3.87, "c": 6.384}, "sites": [["Ca", "2a", 0, 0, 0], ["C", "4e", 0, 0, 0.4014]], "relaxed_in": "rVV10", "starting_structure": "a calculated one from the Materials Project", "before_relaxation": {"space_group": "I4/mmm", "cell": {"a": 3.869, "c": 6.404}, "sites": [["Ca", "2a", 0, 0, 0], ["C", "4e", 0, 0, 0.4021]]}}, "values": {"volume_Å3_per_atom": 15.94, "density_g_per_cm3": 2.23, "formation_energy_eV_per_atom": -0.12, "band_gap_eV": 1.32, "least_direct_gap_eV": 2.35, "magnetic_order": "none"}, "notes_on_the_results": {"notes": ["Relaxed CaC₂: space group I4/mmm, 3 atoms in the primitive cell, 15.94 Å³ per atom, 2.23 g/cm³", "Neighbours: Ca has 10 C (2 at 2.56 and 8 at 2.81 Å). C has 1 C at 1.26 Å and 5 Ca (1 at 2.56 and 4 at 2.81 Å). The shortest Ca–Ca distance is 3.87 Å.", "Formation energy: −0.120 eV per atom, from fcc Ca (space group Fm-3m) and graphite (space group P6_3/mmc).", "Magnetism: no moments survive from a start with parallel spins.", "Band gap (rVV10): 1.32 eV, indirect, from a point near k = (0, 0, 0.92) to the zone-boundary point k = (0.5, 0.5, 0). The least direct gap is 2.35 eV, at the zone-boundary point k = (0.5, 0.5, 0). Here k is in the reciprocal axes of the conventional cell."]}, "run_times": {"this_calculation": ["VASP, rVV10 single point, 2 runs (3 atoms): 15 s (432 k-points) and 2.0 min (5×5×5 k-mesh, spin-polarised, light settings) on 16 vCPUs.", "The learned potential PET-OMat, finite-difference Hessian to precondition DFT's relaxation (3 atoms): 12 s on 4 vCPUs (AMD EPYC).", "VASP, rVV10 relaxation (3 atoms, 5×5×5 k-mesh, 4 steps): 39 s on 16 vCPUs (AMD EPYC).", "VASP, rVV10 single point with band energies (3 atoms, 200 k-points, bands at 119 k-points): 29 s on 16 vCPUs (Intel Xeon).", "Together these used 56 vCPU-minutes."]}}